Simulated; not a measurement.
{"formula": "Pm2Hf2O7", "space_group": "Fd-3m", "property": "effective masses", "method": {"name": "r²SCAN without spin–orbit coupling or phonons, as the bare bands' conductivity masses, averaged over each edge's carriers at 300 K", "program": "Our DFT code and BoltzTraP2 26.3.1", "known_error": "We have no test with 4f electrons in the core, and in our tests against HSE06 with spin–orbit coupling, r²SCAN's mean masses were 8% off for the electrons of 12 semiconductors and 13% off for the holes of nine, which were mostly too light."}, "notes": ["The distance to the next band is the least at one k-point, among the states within 0.1 eV of the edge.", "Real 4f levels, which are left out, can lie within the gap, and then take the place of a band edge.", "The remaining notes are on the crystal's structure and ground state.", "Pm is calculated as trivalent, with its 4f electrons held in the core, so their moment and levels are left out. Its PAW file is pslibrary's, regenerated with an added f projector that was set by agreement with VASP.", "The gap in r²SCAN is usually too narrow, but the 4f levels that are left out, above all Pr's and Tb's, can really lie inside a wide gap, and make the real one narrower still.", "The ground state's values with spin–orbit coupling are our DFT code's without it, plus the changes that VASP finds in r²SCAN, since our DFT code can't add it with our PAW files that hold 4f electrons in the core."], "values": {"electron_mass_mₑ": 0.7, "electron_density_of_states_mass_mₑ": 0.67, "effective_density_of_conduction_states_at_300_K_per_cm3": 1.4e+19, "conduction_bottom_at": "Γ", "distance_to_the_next_conduction_band_eV": 0.83, "hole_mass_mₑ": 1.5, "hole_density_of_states_mass_mₑ": 3.9, "effective_density_of_valence_states_at_300_K_per_cm3": 1.9e+20, "valence_top_at": "Γ", "distance_to_the_next_valence_band_eV": 0.0}, "structure": {"origin_choice": 2, "cell": {"a": 10.624}, "sites": [["Pm", "16c", 0, 0, 0], ["Hf", "16d", 0.5, 0.5, 0.5], ["O", "8a", 0.125, 0.125, 0.125], ["O", "48f", 0.4162, 0.125, 0.125]], "relaxed_in": "r²SCAN", "starting_structure": "a calculated one from the Alexandria database"}, "ground_state": {"method": "r²SCAN", "program": "our DFT code", "energy_above_hull_meV_per_atom": 0, "magnetic_order_without_4f_moments": "none"}, "notes_on_the_results": {"notes": ["Three bands meet at the valence top, to within 5 meV."]}, "run_times": {"this_property": ["Our DFT code, r²SCAN single point with band energies, 2 runs (22 atoms, 3×3×3 k-mesh): 43 s (bands at 16 k-points) and 58 s (bands at 18 k-points) on 4 vCPUs (Intel Xeon).", "Our DFT code, r²SCAN single point with band energies, 4 runs (22 atoms, 3×3×3 k-mesh): from 19 s (bands at 84 k-points) to 64 s (bands at 320 k-points) on 16 vCPUs (Intel Xeon), summing to 2.6 min.", "BoltzTraP2, band interpolation and Boltzmann transport (22 atoms, 5 bands, 290 irreducible k-points): 10 s on 4 vCPUs (AMD EPYC).", "Together these used 49 vCPU-minutes."]}}